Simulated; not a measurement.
{"formula": "TlAuS", "space_group": "Pmma", "property": "band gap", "method": {"name": "HSE06, without phonons or spin–orbit coupling, but for the values that name the coupling", "program": "dft", "known_error": "In our tests on 27 semiconductors to which it gave under 1 eV, HSE06 missed the measured gap by 0.2 eV on average."}, "notes": ["The change that spin–orbit coupling makes to the gap is from HSE06 made self-consistent with it.", "In our tests on 16 gaps under 4 eV, HSE06 with the coupling was 0.2 eV narrower than measured on average, and it can be 1 eV narrower in an ionic crystal.", "Coordinates of k are in the reciprocal axes of the conventional cell."], "caution": "Some of these results are doubtful; see the notes after them.", "structure": {"cell": {"a": 6.456, "b": 4.441, "c": 5.404}, "sites": [["Tl", "2e", 0.25, 0, 0.3019], ["Au", "2b", 0, 0.5, 0], ["S", "2f", 0.25, 0.5, 0.6918]], "relaxed_in": "r²SCAN+rVV10", "starting_structure": "a calculated one, made by putting other elements into a structure from the Materials Project or the Crystallography Open Database and relaxing it with the learned potential PET-OMat"}, "values": {"band_gap_eV": 0.23, "gap_type": "indirect", "valence_top_at": "zone-boundary point k = (0, 0, 0.5)", "conduction_bottom_at": "zone-boundary point k = (0, 0.5, 0)", "least_direct_gap_eV": 0.88, "least_direct_gap_at": "zone-boundary point k = (0, 0.5, 0)", "band_gap_with_spin_orbit_eV": 0.0}, "ground_state": {"method": "r²SCAN+rVV10", "program": "dft", "energy_above_hull_meV_per_atom": 22, "band_gap_eV": 0.07, "band_gap_with_spin_orbit_eV": 0.0, "magnetic_order": "none"}, "notes_on_the_results": {"notes": ["With the coupling, any gap is under 0.05 eV."]}, "run_times": {"this_property": ["HSE06 single point with band energies, 4 runs (6 atoms, 108 k-points, bands at 4 k-points): 15 to 27 s each on 16 vCPUs (Intel Xeon), summing to 79 s.", "HSE06+SOC single point with band energies (6 atoms, 108 k-points, bands at 1 k-point): 88 s on 16 vCPUs (Intel Xeon).", "Together these used 45 vCPU-minutes."]}}